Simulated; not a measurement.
{"step": "NH* → H* + N*", "face": "Cu(111)", "about": "Part of a network of reactions for the thermal atomic layer deposition of Cu on itself. The slab was cut from the crystal at rev-vdW-DF2's lattice (a = 3.608 Å), and is 6.2 Å thick, with its lowest 50% of atoms held. In rev-vdW-DF2's tests of this slab with Cl, CO and an adatom, a finer k-mesh than the energies' moved an energy of adsorption by up to 0.02 eV (1.4%), a wider cell (where the site was the same) by 0.03 eV (2.2%), and more held layers by 0.04 eV (3.0%), where the percentages are of those energies' mean size.", "method": "Plane-wave PAW DFT in our DFT code. rev-vdW-DF2 made the structures and vibrations, from starts that learned potentials proposed, and r²SCAN+rVV10, optB88-vdW and RPBE are single points on those structures. optB88-vdW is close kin to rev-vdW-DF2, so their agreement shows little, and RPBE has no dispersion, so it binds large fragments too weakly. A star marks what is adsorbed. Each fragment is alone in its cell on a clean face, where a film that grows is crowded and rough. Energies are electronic, with no zero-point energy unless they say so. The slab is Cu64, with its lowest 32 atoms held, in a cell of 0.90 nm² by 22.5 Å, with a dipole correction. Its k-mesh is 2×2 shifted for structures and 4×4 shifted for energies, which are extrapolated from a Gaussian smearing of 0.2 eV. Each energy had a search for lower electronic states. rev-vdW-DF2's also tested for a magnet, and the other methods have spin only where it found one. Wavenumbers are with the slab held still, so by the reduced mass the stretch of a bond to one of its atoms is too low, by up to about half where that atom is much the lighter. Reactants and products are each at their lowest found, and apart, from runs that aren't among those timed here. Atoms count as bonded within 1.22 times the sum of their covalent radii plus 0.1 Å, and hollows of different stacking aren't told apart.", "search": "The learned potential PET-MAD began 18 scans and 40 guesses with the bonds half made, and refined the lowest, which it also tried at 24 other places. Another learned potential climbed from 32 copies of the lowest tops. DFT tried 3 of the lowest paths, and a lower one may exist. Moves between sites and conformers are taken to be faster than the step. One calculator jumped between all these structures, which is the likely cause of any warning on its trajectory's energy.", "known_errors": ["Against 15 barriers of small molecules on Ru, Rh, Ir and NiAl, derived from measurements (three are those of functionals that match molecular beams, one of them RPBE), the mean absolute error was 0.41 eV (46% of the mean size) in rev-vdW-DF2, 0.50 (55%) in r²SCAN+rVV10, 0.35 (39%) in optB88-vdW and 0.16 (18%) in RPBE. On average rev-vdW-DF2 put the 7 from the gas 0.56 eV (77%) too low, the 5 splittings on the surface 0.29 eV (31%) too low and the 3 recombinations 0.28 eV (22%) too high. In rev-vdW-DF2, 29 differences between them of over 0.2 eV (0.87 on average) were 58% off, and 86% had the right sign. So rev-vdW-DF2 missed our pass mark (0.2 eV and 25%, with differences under 50% off and 85% right in sign). RPBE met it. Trends between faces are barely tested. No measured case had a halogen, a precursor or a large ligand, or was on Mo or a silicide.", "A random 162 steps were searched again on PET-MAD alone, about three times as hard and from another seed. In rev-vdW-DF2 its top was over 0.1 eV lower (about 14% of a typical barrier) in 24, and that much higher in 11. Only 10 of the lower ones were converged saddles that lead to the products, and those were at most 0.5 eV lower.", "As a test of the program alone, VASP made r²SCAN+rVV10 single points on the same structures for 1099 steps of smaller fragments without spin. Its barriers differed from our DFT code's by a mean 0.004 eV (0.6% of their mean size), and by at most 0.03."], "outcome": "The top is a saddle that was converged on DFT's forces, with a negative curvature along its mode. DFT relaxations from its two sides gave the structures before and after it. Those could stop at 0.05 eV/Å, so either may be a shelf and no true minimum.", "top_above_the_reactants_eV": {"rev-vdW-DF2": 2.1, "r²SCAN+rVV10": 2.16, "optB88-vdW": 2.15, "RPBE": 2.13, "range": "0.06 eV, 3% of their mean size (0.06 eV without RPBE)"}, "reaction_energy_eV": {"rev-vdW-DF2": 1.24, "r²SCAN+rVV10": 1.18, "optB88-vdW": 1.27, "RPBE": 1.27, "range": "0.09 eV, 7% of their mean size (0.09 eV without RPBE)", "signs": "agree"}, "rates": {"about": "By transition-state theory, at kT/h over the highest in free energy of the top and the two sides, with no tunnelling, diffusion or count of equivalent paths. Where two fragments meet, a constant is per site, and is to be multiplied by both coverages. The adsorbate's atoms vibrate harmonically on a rigid slab, with imaginary modes and those under 50 cm⁻¹ raised to that, which understates the entropy of what is loosely bound.", "°C": [200, 300, 400], "forward": {"rev-vdW-DF2_zero_point_change_to_the_top_eV": -0.18, "rev-vdW-DF2_prefactor_over_the_top_at_300_°C_per_s": "1.1e+13", "log10_rate_constant_per_s": {"rev-vdW-DF2": [-7.5, -3.9, -1.3], "r²SCAN+rVV10": [-8.1, -4.4, -1.7], "optB88-vdW": [-8.1, -4.3, -1.7], "RPBE": [-7.8, -4.1, -1.5], "range": [0.6, 0.5, 0.4], "range_without_RPBE": [0.6, 0.5, 0.4]}}, "backward": {"rev-vdW-DF2_zero_point_change_to_the_top_eV": -0.06, "rev-vdW-DF2_prefactor_over_the_top_at_300_°C_per_s": "1.4e+13", "log10_rate_constant_per_s": {"rev-vdW-DF2": [4.5, 6.1, 7.2], "r²SCAN+rVV10": [3.4, 5.1, 6.4], "optB88-vdW": [4.4, 6.0, 7.1], "RPBE": [4.5, 6.1, 7.2], "range": [1.1, 1.0, 0.8], "range_without_RPBE": [1.1, 1.0, 0.8]}}}, "in_rev-vdW-DF2": {"apart": {"NH*": "N to 3 Cu", "H*": "H to 3 Cu", "N*": "N to 3 Cu"}, "along_the_path": {"before": {"eV_against_the_top_on_the_structures_mesh": -2.07, "parting_N1–H2_Å": 1.02, "bonded": "N to 3 Cu"}, "top": {"eV_against_the_top_on_the_structures_mesh": 0.0, "parting_N1–H2_Å": 1.69, "bonded": "N to 3 Cu; H to 2 Cu"}, "after": {"eV_against_the_top_on_the_structures_mesh": -0.69, "parting_N1–H2_Å": 2.87, "bonded": "N to 3 Cu; H to 3 Cu"}}, "at_the_top": {"bonds_to_the_slab_Å": {"N1–Cu(s)": [1.85, 1.89, 1.91], "H2–Cu(s)": [1.62, 1.79]}, "bader_charge_e": -0.88, "bader_charges_e": {"N1": -0.85, "H2": -0.03}, "work_function_eV": {"clean": 5.02, "with_it": 5.23}, "d_band_centre_of_the_bonded_atoms_when_clean_eV": -2.44, "largest_move_of_a_slab_atom_Å": 0.17, "wavenumbers_cm-1": "1009i 332 430 469 600 1277", "structure_Å": "N1 0.00 0.00 1.12; H2 -0.99 -1.37 1.16; Cu(s) 0.19 -1.57 0.06; Cu(s) -1.23 0.86 0.05; Cu(s) 1.43 0.72 0.12; Cu(s) -2.40 -1.50 0.05"}}, "run_times": ["a search for a fragment's poses with the learned potential PET-MAD (66 atoms): 97 s on 16 vCPUs (Intel Xeon).", "a search for a step's saddles with the learned potential PET-MAD (66 atoms): 292 s on 16 vCPUs (AMD EPYC).", "rev-vdW-DF2 search for a saddle and its ends in our DFT code, with the learned potential PET-MAD choosing the steps (66 atoms): 2,213 s on 16 vCPUs (Intel Xeon).", "rev-vdW-DF2 relaxation of a slab in our DFT code (64 atoms): 33 s on 16 vCPUs (AMD EPYC).", "rev-vdW-DF2 single point on a slab in our DFT code, with a search for lower electronic states, 3 runs (64 to 66 atoms): 61 to 346 s each on 16 vCPUs (AMD EPYC, Intel Xeon).", "r²SCAN+rVV10 single point on a slab in our DFT code, with a search for lower electronic states, 2 runs (64 to 66 atoms): 156 to 435 s each on 16 vCPUs (AMD EPYC, Intel Xeon).", "optB88-vdW single point on a slab in our DFT code, with a search for lower electronic states, 2 runs (64 to 66 atoms): 51 to 85 s each on 16 vCPUs (AMD EPYC, Intel Xeon).", "RPBE single point on a slab in our DFT code, with a search for lower electronic states, 2 runs (64 to 66 atoms): 39 to 42 s each on 16 vCPUs (AMD EPYC).", "searches for saddles and their ends with a learned potential, and not DFT (66 atoms): 16 s on one shared H100.", "rev-vdW-DF2 force constants of an adsorbate by finite differences in our DFT code (66 atoms): 172 s on 16 vCPUs (Intel Xeon)."]}